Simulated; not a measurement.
{"formula": "Mn2Se3", "space_group": "C2/m", "property": "magnetocrystalline anisotropy and orbital moments", "method": {"name": "r²SCAN with spin–orbit coupling, in the projected form, by second variation, summed by tetrahedra, without the spins' canting", "program": "dft", "known_error": "On 20 ferromagnetic metals in our tests, given their measured structures and orders, it had the measured easy direction for 16 and the anisotropy constant within a factor of two for 10, but another order can reverse its sign. r²SCAN has no unique form for spins that can tilt. On 60 random magnets with small cells, in the DFT code but with smearing, older PAW data and coarser k-meshes, the spin–orbit part in its multicollinear form, which we trust less, differed from the projected form's by a median of 21%, and had the other sign for 6."}, "notes": ["The anisotropy field is 2K/M, the magnetic hardness is √(K/μ₀M²), and the bound on the energy product is for a coercivity as large as that field.", "The anisotropy is for 0 K, and includes the dipolar energy. We haven't tested the orbital moments against measurements.", "An element's sites are numbered as they come in the structure.", "The remaining notes are on the crystal's structure and ground state.", "Without a U, r²SCAN can turn an insulating sulfide or selenide with moments into a metal, as r²SCAN did GaV₄S₈ in our tests, though most such metals had no gap in HSE06 either.", "r²SCAN can give a metal moments that are too large, or that the real one lacks, and can choose the wrong order.", "r²SCAN's large moments on Mn made several metals' volumes over 5% too large in our tests."], "structure": {"cell": {"a": 6.409, "b": 11.076, "c": 6.491, "beta": 110.16}, "sites": [["Mn", "2a", 0, 0, 0], ["Mn", "2d", 0, 0.5, 0.5], ["Mn", "4g", 0, 0.3404, 0], ["Se", "4i", 0.2589, 0, 0.7425], ["Se", "8j", 0.2502, 0.3384, 0.7721]], "relaxed_in": "r²SCAN", "starting_structure": "a calculated one from the Alexandria database"}, "values": {"anisotropy_constant_MJ_per_m3": 0.22, "anisotropy_energy_meV_per_magnetic_atom": 0.073, "easy_axis": "[0.19 0 1]", "direction_is_clear_of_the_k_point_error": true, "anisotropy_field_T": 0.63, "magnetic_hardness_parameter": 0.61, "bound_on_the_energy_product_kJ_per_m3": 148, "spin_magnetisation_T": 0.86, "orbital_moments_μB": {"spins along [0.19 0 1]": {"Mn1": 0.021, "Mn2": 0.015, "Mn3": 0.022, "Se1": 0.016, "Se2": 0.014}, "spins along [1 0 0.16]": {"Mn1": 0.018, "Mn2": 0.017, "Mn3": 0.021, "Se1": 0.017, "Se2": 0.013}}}, "ground_state": {"method": "r²SCAN", "program": "dft", "energy_above_hull_meV_per_atom": 6, "magnetic_order": "ferromagnetic"}, "notes_on_the_results": {"notes": ["Spin–orbit coupling is added to the collinear state by second variation. In r²SCAN the spin moments within atomic spheres are Mn1 3.87, Mn2 4.13, Mn3 3.88, Se1 −0.08, Se2 −0.12 μB.", "The easiest direction is [0.19 0 1]. Spins along [1 0 0.16] cost 0.073 meV per magnetic atom more, and along b, the hardest, 0.074. The barrier between the first two is K = 0.217 MJ/m³, to within about 0.033 from the k-points and how they are summed.", "In meV per magnetic atom, the energy along [1 0 0.16] less that along [0.19 0 1] is made of +0.073 from spin–orbit coupling in second variation with smearing, +0.014 from removing the smearing and −0.014 from the dipolar fields between the atoms (without a sample's shape). Half the change in each element's spin–orbit energy is Mn +0.001, Se +0.074. That splits what two elements cause together equally between them, and would add up to the first part if second order were exact.", "Orbital moments are means over a site's atoms, projected on orthogonalised (Löwdin) atomic orbitals, in second variation, and positive where parallel to the atom's spin.", "The dipolar part is summed over the spin density of the run without spin–orbit coupling. It leaves out each atom's field on itself, taking an atom to be all the points that lie nearest to it. With touching spheres as the atoms, it would be −0.013 meV per magnetic atom, in place of −0.014.", "In its projected form, r²SCAN sees the spin density only along the direction that is being tested, so a tilt of the spins away from that direction has no exchange field. Symmetry lets the spins cant when they lie along some of these directions. The projected form leaves out the energy of that canting, which can exceed the whole anisotropy, and reverse its sign.", "The finest k-mesh has 1,536 points. The directions' energies are summed on it by tetrahedra, which have no smearing but converge more slowly with the k-mesh. The density, the spin and orbital moments and the elements' shares have a Gaussian smearing of 0.1 eV. The PAW data and the cutoff, of 528 eV, are the defaults of the DFT code."]}, "run_times": {"this_property": ["r²SCAN single point (10 atoms, 192 k-points, spin-polarised): 38 s on 8 vCPUs (Intel Xeon).", "NumPy and SciPy, dipolar sum over the spin density: 8 s on 8 vCPUs (Intel Xeon).", "r²SCAN single point with force-theorem magnetic anisotropy, continued from the converged state (10 atoms, 192 k-points, 1,536-point k-mesh for the non-self-consistent bands, spin-polarised): 5.0 min on 8 vCPUs (Intel Xeon).", "Together these used 46 vCPU-minutes."]}}